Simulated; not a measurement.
{"formula": "K(O2)4", "space_group": "P1", "property": "refractive index and optical absorption", "method": {"name": "r²SCAN by independent particles, moved to HSE06's gap, without excitons, local fields, phonons or spin–orbit coupling", "program": "dft", "known_error": "We have no test on magnets, and in our tests on 54 other crystals with direct gaps over 1.2 eV, it missed the refractive index measured below the gap by 3% on average."}, "notes": ["The onsets share the error of HSE06's gap. We have no test on such magnets, and in our tests on 44 magnetic insulators of 3d metals HSE06 missed the measured gap by 0.7 eV on average.", "Coordinates of k are in the reciprocal axes of the conventional cell.", "The remaining notes are on the crystal's structure and ground state.", "Where the moments lie on non-metals, the gap in r²SCAN can be far narrower than a hybrid functional's.", "r²SCAN can choose the wrong magnetic order, or give one to a crystal that really has none."], "caution": "Some of these results are doubtful; see the notes after them.", "structure": {"cell": {"a": 5.064, "b": 5.317, "c": 6.039, "alpha": 100.49, "beta": 94.18, "gamma": 110.12}, "sites": [["K", "1a", 0, 0, 0], ["O", "1a", 0.0975, 0.1008, 0.5764], ["O", "1a", 0.165, 0.2906, 0.4769], ["O", "1a", 0.2859, 0.5415, 0.0207], ["O", "1a", 0.3822, 0.7212, 0.9092], ["O", "1a", 0.5131, 0.9237, 0.4208], ["O", "1a", 0.5743, 0.1047, 0.3162], ["O", "1a", 0.6487, 0.286, 0.8383], ["O", "1a", 0.731, 0.4754, 0.737]], "relaxed_in": "r²SCAN", "starting_structure": "a guess, made by putting other elements into another crystal's structure, and relaxing or resizing it with learned potentials"}, "values": {"refractive_index_at_long_wavelengths": 2.2, "electronic_permittivity": 4.82, "refractive_index_at_589_nm": 0.84, "refractive_index_at_589_nm_by_polarisation": {"at 20° from a": 0.01, "at 48° from c": 1.07, "at 42° from b": 1.63}, "birefringence_at_long_wavelengths": 0.752, "birefringence_at_589_nm": 1.618, "abbe_number": null, "onset_of_direct_absorption_at_1_per_μm_eV": 0.84, "onset_above_band_gap_eV": 0.0, "onset_of_direct_absorption_at_10_per_μm_eV": 0.95, "direct_absorption_at_589_nm_per_μm": 0.27, "efficiency_of_an_ideal_solar_cell_0.5_μm_thick_by_direct_absorption_percent": 25.1}, "ground_state": {"method": "r²SCAN", "program": "dft", "energy_above_hull_meV_per_atom": 14, "magnetic_order": "ferrimagnetic"}, "notes_on_the_results": {"notes": ["Every transition is moved up by 0.54 eV, which makes the least direct gap 0.84 eV, as in HSE06. That is also its band gap.", "The transition across r²SCAN's least direct gap, at the zone-boundary point k = (0.5, −0.5, 0), is weak: its Kane energy 2|p|²/m is 0.01 eV, as a mean over polarisations. No transition at that point up to 3.0 eV higher has a mean Kane energy of 1 eV.", "The polarisations' onsets lie close together: their spread, from where one reaches 1 per μm to where all do, is 0.05 eV.", "Up to 8 eV, the mean ε₂, smoothed by 0.1 eV, has 6 peaks, of which the lowest in energy and the most prominent are 7.5 at 1.0 eV, 3.2 at 1.7 eV, 1.0 at 3.6 eV and 5.0 at 7.6 eV.", "Light of 589 nm lies above the direct gap, so the index there is the real part of a complex one, which we haven't tested and which can change fast with the wavelength. The mean index rises by 0.3756 from 656 to 486 nm, for an Abbe number of -0.3, which doesn't count, since the crystal absorbs at or near those wavelengths.", "Sunlight (AM1.5G) offers 52.4 mA/cm² above the band gap of 0.84 eV, of which a film 500 nm thick on a mirror, with no reflection at its front, absorbs 49.1. With only the radiative loss of a perfect absorber with that gap, a film's efficiency would be 25.1%. That is as uncertain as the absorption near the edge.", "The shift exceeds the gap that it corrects, so the strength of the absorption near the edge is uncertain. Where that absorption is strong, the index is uncertain too, even at long wavelengths. In a magnet one shift for all transitions is crude, and those within an ion's own shell, which colour many such crystals, are missing. Local fields, which are strong in a molecule or a molecular ion, would lower the index most along its bonds, and can halve the birefringence.", "The remaining notes are on the crystal's structure and ground state.", "The crystal's relaxation began in space group C2 with 9 atoms in the primitive cell, and didn't keep that symmetry."]}, "run_times": {"this_property": ["HSE06 single point with band energies, 2 runs (9 atoms, 48 k-points, spin-polarised): 35 s (bands at 7 k-points) and 50 s (bands at 6 k-points) on 16 vCPUs (Intel Xeon).", "r²SCAN single point with independent-particle optics (9 atoms, 252 k-points, 61 bands, k·p interpolation between the k-points, spin-polarised): 49 s on 16 vCPUs (Intel Xeon).", "r²SCAN single point with independent-particle optics (9 atoms, 252 k-points, 1 k-point for the optics, 12 empty bands, spin-polarised): 25 s on 16 vCPUs (Intel Xeon).", "Together these used 42 vCPU-minutes."]}}